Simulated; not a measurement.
{"formula": "EuTeO4", "space_group": "P2", "property": "relaxed structure and formation energy", "method": {"name": "r²SCAN", "program": "dft", "known_error": "On oxides and halides in our tests, it missed measured formation enthalpies by 0.07 eV per atom and volumes by 1% on average. Its competing phases and elements may have used any of our builds. Put on one zero, their energies agreed within 0.13 meV per atom in nine of ten, but about one magnetic run in fifty ended in another state."}, "notes": ["A learned potential took the relaxation's first steps, and DFT finished it. No distortion of lower symmetry was looked for, except any that an order of spins or orbitals brings, so the crystal may be unstable against one.", "The values with spin–orbit coupling rest on a further run, with no atom moved and the spins started along c. All the others leave it out.", "The hull is built from a list of measured and predicted phases of these elements, in the same method. Most of those were relaxed by a learned potential and then loosely by DFT, which in a few left the potential's cell as it was.", "A label such as Eu1 counts that element's sites, in the structure's order.", "r²SCAN can make the volume of a compound of divalent Eu 5% too small. It also binds trivalent Eu too weakly, by about 0.6 eV for each Eu atom beyond its usual error, in our test against measurement.", "r²SCAN can choose the wrong magnetic order in a metal."], "caution": "Some of these results are doubtful; see the notes after them.", "values": {"formation_energy_eV_per_atom": -1.974, "energy_above_hull_meV_per_atom": 78, "cohesive_energy_eV_per_atom": 4.61, "band_gap_eV": 0.0, "states_at_fermi_level_per_eV_per_atom": 0.72, "unenhanced_sommerfeld_coefficient_mJ_per_K2_per_mol_of_atoms": 1.7, "density_g_per_cm3": 6.35, "volume_Å3_per_atom": 14.97, "magnetic_order": "ferromagnetic", "kind_of_order_is_decided_in_this_method": false, "net_moment_μB_per_formula_unit": 6.0, "formation_energy_with_spin_orbit_eV_per_atom": -1.971, "band_gap_with_spin_orbit_eV": 0.0, "states_at_fermi_level_with_spin_orbit_per_eV_per_atom": 0.72, "dimensions_of_bonding": 3, "is_polar": false, "nearest_neighbours_Å": {"Te–O": 1.89, "Eu–O": 2.36}, "neighbours": {"Eu1, Eu2, Eu3 and Eu4": "6 O at 2.36 to 2.47 Å [EuO₆ octahedron, angles 66 to 104°]", "Te1 and Te4": "6 O (4 at 1.90 to 2.09 and 2 at 2.37 to 2.40 Å)", "Te2 and Te3": "6 O at 1.89 to 2.02 Å [TeO₆ octahedron, angles 84 to 96°]", "O1, O3, O6 and O8": "1 Te at 1.89 to 1.91 Å and 2 Eu at 2.42 to 2.47 Å", "O2 and O7": "2 Te at 2.02 to 2.09 Å (105° apart) and 1 Eu at 2.36 Å", "O4 and O5": "2 Te (1 at 1.91 to 1.92 and 1 at 2.37 to 2.40 Å) and 1 Eu at 2.36 to 2.37 Å"}, "lowest_mixture_of_other_formulas": [{"formula": "Eu2TeO6", "space_group": "P2_12_12_1", "share_of_atoms": 0.656, "formation_energy_eV_per_atom": -2.384, "structure_is_by_analogy": true}, {"formula": "Eu2Te5O13", "space_group": "P-1", "share_of_atoms": 0.208, "formation_energy_eV_per_atom": -1.671, "structure_is_by_analogy": true}, {"formula": "Te4O9", "space_group": "R-3", "share_of_atoms": 0.135, "formation_energy_eV_per_atom": -1.032, "structure_is_from": "the Materials Project"}], "energy_above_that_mixture_meV_per_atom": 78}, "structure": {"cell": {"a": 5.262, "b": 12.783, "c": 5.342, "beta": 90.07}, "sites": [["Eu", "1a", 0, 0, 0], ["Eu", "1b", 0, 0.325, 0.5], ["Eu", "1c", 0.5, 0.4941, 0], ["Eu", "1d", 0.5, 0.821, 0.5], ["Te", "1a", 0, 0.736, 0], ["Te", "1b", 0, 0.5891, 0.5], ["Te", "1c", 0.5, 0.2307, 0], ["Te", "1d", 0.5, 0.084, 0.5], ["O", "2e", 0.1933, 0.4849, 0.3377], ["O", "2e", 0.1994, 0.7035, 0.329], ["O", "2e", 0.2194, 0.8405, 0.8673], ["O", "2e", 0.2341, 0.6093, 0.7714], ["O", "2e", 0.2611, 0.211, 0.2656], ["O", "2e", 0.2805, 0.9792, 0.367], ["O", "2e", 0.3009, 0.1162, 0.8291], ["O", "2e", 0.3117, 0.3352, 0.8319]], "relaxed_in": "r²SCAN", "before_relaxation": {"source": "a guess, made by putting other elements into another crystal's structure, and relaxing or resizing it with learned potentials", "space_group": "Pbcn", "cell": {"a": 5.367, "b": 12.974, "c": 5.207}, "sites": [["Eu", "4c", 0, 0.1664, 0.25], ["Te", "4c", 0, 0.4286, 0.25], ["O", "8d", 0.1996, 0.4553, 0.5665], ["O", "8d", 0.2149, 0.3265, 0.1162]]}}, "notes_on_the_results": {"notes": ["The states at the Fermi level are averaged over about 0.1 eV. Its bands overlap so little that this average may be what gives it most of them, so they and the Sommerfeld coefficient are only rough.", "The crystal's structure is within 0.1 Å of space group P2_12_12.", "The crystal's relaxation began in space group Pbcn with 24 atoms in the primitive cell, and didn't keep that symmetry.", "Through its 6 O, each Eu shares an edge with 1 Te, and corners with 4 Eu (Eu–O–Eu 126 to 127°) and 6 Te. Through its 6 O, each Te shares edges with 1 Eu and 2 Te, and corners with 6 Eu.", "The formation energy is relative to distorted bcc Eu (antiferromagnetic in r²SCAN), trigonal Te and O₂ molecules.", "Another structure of this formula, one built by analogy with a form of SrTeO₄, in space group Pbcn, lies 15 meV per atom above the crystal.", "Its Eu has a moment of about 6 μB, which marks it as trivalent, or nearly so. The real trivalent ion has no moment in its ground state, since its orbital moment, which is left out here, cancels its spin. r²SCAN also puts its one empty majority-spin 4f level at or just above the Fermi level, which closes any real gap or makes it far too narrow.", "The magnetic order is undecided, since an order that lay near or below parallel spins in rougher runs has no final run on this structure.", "It has no gap, as the valence and conduction bands overlap, by at least 0.04 eV. r²SCAN puts europium's filled 4f states too high, which often closes a gap, and then makes its magnetic order unreliable. In that functional the crystal's electrons nearly fill whole bands, so the real one may well be a semiconductor."]}, "run_times": {"relaxation_and_ground_state": ["The learned potential PET-OMat, first guess at the structure, which DFT may not use (24 atoms): 8 s on 4 vCPUs (Intel Xeon).", "r²SCAN single point (24 atoms, 36 k-points, spin-polarised): 41 s on 4 vCPUs (Intel Xeon).", "r²SCAN single point, 22 runs (spin-polarised): from 16 s (24 atoms, 60 k-points, light settings) to 3.5 min (24 atoms, 252 k-points) on 16 vCPUs (Intel Xeon), summing to 21 min.", "r²SCAN relaxation, 7 runs (24 atoms, spin-polarised): from 1.8 min (100 k-points, 6 steps) to 7.6 min (252 k-points, 8 steps) on 16 vCPUs (Intel Xeon), summing to 32 min.", "r²SCAN single point with band energies, 2 runs (24 atoms, 252 k-points, spin-polarised): 2.9 min (bands at 38 k-points) and 5.1 min (bands at 220 k-points) on 16 vCPUs (Intel Xeon).", "r²SCAN single point with density of states (24 atoms, 64 k-points, 512-point k-mesh for the density of states, spin-polarised): 2.6 min on 16 vCPUs (Intel Xeon).", "r²SCAN+SOC single point with density of states (24 atoms, 64 k-points, 512-point k-mesh for the density of states): 11 min on 16 vCPUs (Intel Xeon).", "Together these used 20 vCPU-hours."]}}